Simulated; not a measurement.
{"formula": "Ni3In", "space_group": "I4/mmm", "property": "electric field gradients and quadrupole couplings", "method": {"name": "r²SCAN", "program": "our DFT code", "known_error": "In our tests on 74 crystals, none a known magnet or with a U, 83 quadrupole couplings lay typically 10% from the measured ones, but small ones can be far off, and in four salts with nearly degenerate d orbitals Fe's Mössbauer splittings were mostly 1.6 to 3 times too large."}, "notes": ["The gradients are for atoms at rest. Vzz is the tensor's principal value of largest size. A coupling is the size of eQVzz/h, for the isotope's tabulated quadrupole moment Q (Stone, IAEA, INDC(NDS)-0833, 2021). A site's number counts its element's sites in the structure's order.", "Spin–orbit coupling is left out, which can move the gradients at and beside In. In our tests it moved some heavy elements' by next to nothing, and Bi's in Bi₂Se₃ by over half.", "The gradients are those of the magnetic state, whose order, uneven filling of the orbitals or slight distortion can give a site a gradient or an asymmetry that the structure's symmetry forbids. Where it makes a site's atoms differ, the largest is given. An NQR line leaves out the hyperfine field of that order, which would split it."], "caution": "Some of these results are doubtful; see the notes after them.", "structure": {"cell": {"a": 3.796, "c": 7.018}, "sites": [["Ni", "2a", 0, 0, 0], ["Ni", "4d", 0, 0.5, 0.25], ["In", "2b", 0, 0, 0.5]], "relaxed_in": "r²SCAN", "starting_structure": "a calculated one from the Open Quantum Materials Database"}, "values": {"sites": {"Ni1": {"Vzz_1e21_V_per_m2": -1.8, "asymmetry": 0.04, "isotope": "61Ni", "quadrupole_coupling_size_MHz": 7.05, "highest_NQR_line_MHz": 3.52}, "Ni2": {"Vzz_1e21_V_per_m2": 2.04, "asymmetry": 0.13, "isotope": "61Ni", "quadrupole_coupling_size_MHz": 7.97, "highest_NQR_line_MHz": 4.0}, "In": {"Vzz_1e21_V_per_m2": -0.85, "asymmetry": 0.12, "Vzz_axis": "at 34° to its shortest bond (to Ni)", "isotope": "115In", "quadrupole_coupling_size_MHz": 15.9, "highest_NQR_line_MHz": 2.65}}}, "ground_state": {"method": "r²SCAN", "program": "our DFT code", "energy_above_hull_meV_per_atom": 87, "magnetic_order": "antiferromagnetic", "kind_of_order_is_decided_in_this_method": false}, "notes_on_the_results": {"notes": ["By Löwdin's projections, In's p orbital along the axis of Vzz holds 0.93 electrons, and the two across it 0.88 each on average. These counts move charge from anions to cations, so they compare only between sites with like neighbours, and to about 0.03 electron. In our tests an imbalance of under 0.2 electron followed the gradient poorly.", "The gradient at Ni1 and Ni2 is less sure than the known error says. In our repeats of gradients over 0.3 × 10²¹ V/m² that passed our other checks, our DFT code's and VASP's sizes differed by over a quarter at 17 of 48 sites of Ni and 12 of 44 of Ir, against 4% of all others.", "At Ni1 and Ni2, a coarser mesh of k-points may change the gradient by up to a quarter, or by 0.04 × 10²¹ V/m² where it is small.", "The remaining notes are on the crystal's structure and ground state.", "Another structure of this formula, one from the Materials Project in space group P6_3/mmc, lies 36 meV per atom below the crystal.", "The magnetic order is undecided, since the lowest states are too close to rank with confidence. DFT often gives a metal weak moments that the real one lacks, so this one's may not be real.", "In its magnetic order, a distortion strains the crystal by up to 0.3% and shifts atoms by up to 0.02 Å, which is averaged out in the structure that is given."]}, "run_times": {"this_property": ["Our DFT code, r²SCAN single point with electric field gradients, 2 runs (8 atoms, spin-polarised): 99 s (3,888 k-points) and 2.0 min (1,944 k-points) on 16 vCPUs.", "Our DFT code, r²SCAN single point (8 atoms, 2,400 k-points, spin-polarised): 2.4 min on 16 vCPUs (Intel Xeon).", "Together these used 96 vCPU-minutes."]}}